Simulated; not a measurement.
{"formula": "LaFe5", "space_group": "P6/mmm", "property": "magnetic moments under pressure", "method": {"name": "r²SCAN, from cells of slightly less and more volume with the shape and atoms relaxed, at 0 K", "program": "dft", "known_error": "In our tests of r²SCAN on three strongly magnetic metals, the net moment's fall with pressure was within 12% of the measured one in two of them, but three times too small in YFe₂, and in 29 crystals whose d ln m/d ln V was 1 or more, another meta-GGA found no magnetic order in half, and typically differed by a factor of two in the rest."}, "notes": ["The remaining notes are on the crystal's structure and ground state.", "r²SCAN puts the magnetic metals Cr, Fe and Co too low in energy beside many of their compounds, so one that has been made can seem unstable, most of all where that element is among its competing phases.", "r²SCAN can give a metal moments that are too large, or that the real one lacks, and can choose the wrong order."], "values": {"log_moment_slope_with_log_volume": 0.66, "hydrostatic_bulk_modulus_GPa": 101}, "structure": {"cell": {"a": 5.301, "c": 3.937}, "sites": [["La", "1a", 0, 0, 0], ["Fe", "2c", "1/3", "2/3", 0], ["Fe", "3g", 0.5, 0, 0.5]], "relaxed_in": "r²SCAN", "starting_structure": "a calculated one from the Alexandria database"}, "ground_state": {"method": "r²SCAN", "program": "dft", "energy_above_hull_meV_per_atom": 127, "magnetic_order": "ferromagnetic"}, "notes_on_the_results": {"notes": ["With 2% less and more volume (steps of 0.02 in ln V), and the shape and atoms relaxed, in the same magnetic order, the pressure changes by +2.08 and −1.98 GPa, which is a bulk modulus of 101 GPa. Each 1% of volume changes a by 0.43% and c by 0.14%.", "The integral of the spin density's size, which is 2.63 μB per atom, changes by −1.36% when squeezed and by +1.29% when stretched, so d ln m/d ln V is 0.66. The net moment changes by −0.118 and +0.105 μB per formula unit."]}, "run_times": {"this_property": ["r²SCAN relaxation in a fixed cell, 7 runs (6 atoms, 1,300 k-points, spin-polarised, 1 step): 6 to 20 s each on 16 vCPUs, summing to 83 s."]}}